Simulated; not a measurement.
{"formula": "CrC", "space_group": "P-6m2", "property": "electric field gradients and quadrupole couplings", "method": {"name": "r²SCAN", "program": "dft", "known_error": "In our tests on 74 crystals, 83 quadrupole couplings of various elements lay typically 10% from the measured ones, and within 25% four times in five, though small ones can be far off."}, "notes": ["The gradients are for atoms at rest. Vzz is the tensor's principal value of largest size. A coupling is the size of eQVzz/h, for the isotope's tabulated quadrupole moment Q (Stone, IAEA, INDC(NDS)-0833, 2021).", "The remaining notes are on the crystal's structure and ground state.", "r²SCAN puts the magnetic metals Cr, Fe and Co too low in energy beside many of their compounds, so one that has been made can seem unstable, most of all where that element is among its competing phases."], "caution": "Some of these results are doubtful; see the notes after them.", "values": {"sites": {"Cr": {"Vzz_1e21_V_per_m2": -3.89, "asymmetry": 0.0, "Vzz_axis": "along c", "isotope": "53Cr", "quadrupole_coupling_size_MHz": 14.1, "highest_NQR_line_MHz": 7.05}, "C": {"Vzz_1e21_V_per_m2": -0.13, "asymmetry": 0.0}}}, "structure": {"cell": {"a": 2.694, "c": 2.604}, "sites": [["Cr", "1a", 0, 0, 0], ["C", "1d", "1/3", "2/3", 0.5]], "relaxed_in": "r²SCAN", "starting_structure": "a calculated one from the Alexandria database"}, "ground_state": {"method": "r²SCAN", "program": "dft", "energy_above_hull_meV_per_atom": 89, "magnetic_order": "none"}, "notes_on_the_results": {"notes": ["By Löwdin's projections, Cr's d orbitals hold 5.04 electrons, and dxy + dx²−y² − (dxz + dyz)/2 − dz² is +0.03, with z along the axis of Vzz. These counts move charge from anions to cations, so they compare only between sites with like neighbours, and to about 0.03 electron. A positive imbalance makes Vzz more positive, but uneven p orbitals, which aren't counted, often outweigh it.", "At C, a coarser mesh of k-points may change the gradient by up to a quarter, or by 0.04 × 10²¹ V/m² where it is small."]}, "run_times": {"this_property": ["r²SCAN single point with electric field gradients, 2 runs (2 atoms): 10 s (27,900 k-points) and 21 s (72,283 k-points) on 4 vCPUs (AMD EPYC).", "r²SCAN single point (2 atoms, 25×25×25 k-mesh): 8 s on 4 vCPUs (AMD EPYC).", "Together these used 2.6 vCPU-minutes."]}}